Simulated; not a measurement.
{"material": "amorphous SiO₂/largely crystalline HfO₂ with an oxide layer of 75% C and 25% Al", "family": "dipole layers between amorphous silica and largely crystalline hafnia", "design": {"dopant": "C", "codopant": "Al", "share": 25}, "added_cations_1e14_per_cm2": {"Al": 1.81, "C": 5.44}, "method": "Learned potentials made this structure. NEP89 quenched the two films, and PET-MAD relaxed them, and then, with every mass set to 25 u, melted the middle of the stack at 5000 K, held it at 3200 K for 4.5 ps, cooled it to 1400 K in 9 ps and then to 100 K, and relaxed it. r²SCAN at 500 eV (PAW, Γ point, dipole correction) then relaxed it for up to 12 steps, towards 0.12 eV/Å. Atoms tagged 0 stayed where the potentials put them, and those tagged 2 moved as one body. The undoped stacks' and crystalline oxides' values were calculated beforehand in the DFT code, with the same PAW files. A threshold shift is the vacuum step of a blank, which is the same stack with a layer of HfO₂, less this stack's. In trials with C alone, no chain of bonds joined the silica to the hafnia in 12 of 16 cells. The shift of such a cell is that of two separate faces with the oxide between them, and not of a bonded gate stack. About half of the carbon was free CO₂.", "check_against_measurements": "This method missed its check: for six elements, differences between mean shifts were 0.32 V off, where 0.25 was allowed and predicting no change gives 0.44. That supports a large change's direction, and not its size. The other quantities are unchecked. Measured with Al alone, in other stacks: +40 mV for each 10¹⁴/cm² (Suarez-Segovia et al., IEEE Electron Device Letters), and +0.12 V for 0.56 nm of its oxide (Zheng et al., IEEE Transactions on Electron Devices, 2022). No measured shift was compared for C.", "limits": "There is no silicon channel, gate metal or fixed charge, and the layer was put at the interface by hand. The potentials have no explicit long-range electrostatics. PET-MAD's energies favour large dipoles more than r²SCAN's do, so it probably exaggerates differences between layers. The slab's free faces can set its gap. The melt's height is fixed by an assumed volume for each oxide, which the added thickness mostly repeats.", "note": "This is one small glass. Its step scatters from glass to glass by 0.6 to 1.2 V, depending on the layer, so only the mean of many is a prediction. A state's shares are as the DFT code divides it among the atoms, and another division would give other shares.", "zero_of_the_shifts": "The blank only adds HfO₂ to HfO₂, which should shift nothing, yet its vacuum step lies 0.26 ± 0.05 V from that of the stack with no layer, for an unknown cause. So the zero of these shifts is unsure by about that much, and those from the blank were mostly more negative than the measured ones.", "threshold_shift_of_all_cells_V": {"mean": -0.354, "standard_error": 0.119, "cells": 121, "mean_from_the_stack_with_no_layer": -0.088}, "r2SCAN": {"vacuum_step_hafnia_less_silica_eV": 0.497, "slab_gap_eV": 3.419, "highest_filled_state_shares": {"Si": 0.0, "O": 0.95, "Hf": 0.05, "C": 0.0, "Al": 0.0}, "lowest_empty_state_shares": {"Si": 0.28, "O": 0.7, "Hf": 0.0, "C": 0.01, "Al": 0.01}, "threshold_shift_V": -2.639, "largest_force_left_eV_per_angstrom": 0.118, "dopants": {"Al": {"effective_coordination_number": 3.95, "oxygen_bond_angstrom": 1.749, "share_of_its_oxygens_on_Si": 0.62, "share_of_its_oxygens_on_Hf": 0.38}, "C": {"effective_coordination_number": 2.42, "oxygen_bond_angstrom": 1.22, "share_of_its_oxygens_on_Si": 0.13, "share_of_its_oxygens_on_Hf": 0.6}}, "Si_O_Si_bridges": 43, "oxygens_on_one_Si": 9, "O_O_bonds": 0}, "structure_from_the_learned_potentials": {"cell_angstrom": [10.5, 10.5, 30.0], "elements": "Si Si O O O Si O Si Si O O Si O O Si O O O O O O Si O O Si Si Si Si O O O Si O O O O Si O Si O O O O O Si O O O Si O O Si O Si O O Si O O O Si O Si O O O O O Si O Si O Hf O Hf O O O O O O O O O Hf Hf Hf Hf O O O O O O O Hf Hf Hf O O O O O Hf Hf O O O O Hf O Hf O O O Hf O Hf Hf O Hf O O Hf O O O O Hf Hf Hf O Hf O O O O O Hf O Hf O O O C O C O O Al O O O C O O O O O O Al O C C O C O", "tags": "11010011101110000100101101000010011000100000001101111100010111110011101111111111112121212122211211222122222122221212212212121221212111212111122211111111111111111111111", "positions_angstrom": [[9.636, 6.926, 11.547], [5.69, 7.641, 9.656], [6.332, 1.3, 5.287], [0.269, 8.933, 15.451], [5.314, 8.679, 8.495], [4.929, 1.329, 6.141], [3.758, 4.106, 11.775], [7.595, 5.085, 10.072], [3.501, 0.627, 14.136], [9.841, 3.925, 7.014], [4.526, 6.643, 10.099], [9.451, 0.782, 12.302], [1.101, 3.695, 11.583], [1.359, 10.039, 5.534], [8.41, 9.022, 7.481], [3.289, 8.158, 5.714], [5.456, 6.79, 6.511], [8.883, 5.865, 10.586], [3.045, 9.826, 7.727], [9.927, 9.384, 7.052], [2.04, 0.148, 14.551], [8.284, 3.799, 7.476], [2.525, 1.801, 10.456], [10.333, 10.144, 13.086], [10.483, 0.13, 6.179], [1.129, 7.005, 12.696], [7.74, 1.018, 6.062], [6.879, 6.454, 7.205], [4.402, 2.863, 6.221], [0.426, 1.409, 7.049], [10.425, 1.448, 11.186], [3.821, 6.833, 6.493], [3.861, 0.31, 5.451], [5.266, 2.115, 11.217], [0.585, 10.259, 17.256], [8.003, 7.577, 6.876], [0.567, 2.962, 7.441], [3.082, 6.84, 7.972], [1.028, 2.447, 10.541], [7.867, 2.301, 7.048], [8.279, 9.181, 9.074], [9.19, 0.723, 5.308], [6.716, 6.516, 8.824], [3.444, 5.372, 5.867], [4.472, 10.071, 8.5], [1.948, 3.514, 6.866], [8.238, 3.74, 15.115], [4.278, 10.469, 10.048], [2.856, 9.693, 6.097], [10.082, 6.515, 13.075], [6.484, 4.732, 11.084], [3.447, 5.811, 9.16], [6.437, 8.498, 10.785], [8.348, 2.118, 14.976], [8.104, 3.951, 9.068], [0.556, 2.949, 9.059], [3.469, 4.04, 6.816], [1.697, 8.3, 13.449], [7.447, 10.14, 6.843], [8.901, 1.76, 13.451], [0.936, 9.564, 14.097], [3.606, 0.645, 12.55], [2.35, 4.731, 11.598], [0.671, 7.319, 11.129], [3.98, 4.497, 8.322], [5.157, 0.792, 7.675], [2.246, 5.413, 10.108], [8.206, 0.149, 11.397], [3.95, 1.234, 11.045], [7.414, 4.981, 6.78], [7.923, 9.234, 10.67], [8.765, 8.238, 11.576], [5.972, 3.639, 19.041], [7.457, 7.865, 18.944], [7.532, 1.032, 20.464], [0.711, 4.81, 19.204], [6.142, 8.118, 16.548], [4.599, 4.998, 19.684], [5.869, 7.511, 21.084], [6.766, 9.148, 13.811], [5.859, 5.907, 16.96], [0.065, 7.456, 18.497], [2.397, 9.535, 24.704], [2.315, 7.9, 21.094], [2.395, 2.851, 23.179], [0.687, 1.198, 20.591], [5.894, 8.1, 23.184], [0.7, 6.542, 20.624], [4.145, 6.696, 22.698], [6.033, 2.558, 20.876], [9.396, 9.531, 24.709], [7.644, 9.218, 22.892], [2.394, 1.474, 24.651], [9.491, 7.861, 21.078], [4.075, 2.551, 19.095], [4.147, 0.185, 24.276], [3.981, 6.81, 20.588], [6.47, 4.48, 15.38], [2.395, 6.725, 24.654], [0.645, 9.218, 22.888], [0.648, 6.697, 22.697], [7.931, 2.445, 18.958], [0.645, 3.968, 22.886], [5.895, 2.851, 23.179], [7.646, 0.184, 24.277], [2.393, 4.283, 24.705], [7.643, 6.698, 22.698], [9.45, 2.654, 21.135], [4.144, 1.447, 22.695], [7.646, 5.434, 24.277], [0.648, 1.446, 22.693], [9.395, 2.85, 23.178], [9.479, 0.248, 20.21], [5.896, 4.279, 24.708], [2.689, 6.571, 18.772], [4.145, 5.435, 24.279], [7.646, 1.446, 22.694], [7.79, 6.798, 20.51], [0.646, 5.434, 24.276], [9.396, 6.721, 24.651], [6.071, 9.241, 18.389], [4.146, 3.969, 22.89], [2.424, 5.383, 21.05], [9.395, 8.1, 23.183], [2.384, 0.209, 20.291], [4.148, 9.221, 22.887], [9.395, 1.47, 24.647], [7.5, 4.947, 19.428], [2.396, 8.101, 23.181], [4.066, 1.174, 20.541], [0.646, 0.185, 24.275], [5.291, 0.18, 17.277], [2.649, 4.114, 19.552], [9.811, 6.156, 16.735], [5.895, 9.529, 24.713], [7.589, 0.058, 18.633], [9.396, 4.281, 24.706], [2.308, 2.705, 21.0], [9.321, 0.836, 17.977], [6.899, 1.436, 15.164], [9.392, 3.885, 19.618], [5.896, 1.469, 24.646], [7.646, 3.969, 22.889], [5.892, 6.72, 24.654], [2.031, 3.747, 16.184], [4.567, 9.574, 14.419], [10.321, 9.561, 16.528], [6.748, 6.545, 15.079], [4.159, 1.642, 15.113], [5.388, 3.679, 12.039], [9.105, 9.461, 16.81], [1.487, 3.548, 15.195], [5.692, 3.962, 13.725], [5.699, 9.364, 14.136], [3.078, 7.805, 16.92], [2.179, 5.82, 12.792], [0.196, 2.191, 18.872], [4.286, 8.06, 18.84], [5.819, 3.207, 16.978], [5.692, 10.469, 20.272], [5.54, 1.544, 16.268], [9.322, 1.659, 16.182], [6.255, 6.904, 16.236], [10.194, 6.805, 17.6], [2.598, 3.966, 17.181], [3.312, 7.496, 18.056], [9.467, 5.434, 20.873]]}, "structure_after_r2SCAN": {"cell_angstrom": [10.5, 10.5, 30.0], "elements": "Si Si O O O Si O Si Si O O Si O O Si O O O O O O Si O O Si Si Si Si O O O Si O O O O Si O Si O O O O O Si O O O Si O O Si O Si O O Si O O O Si O Si O O O O O Si O Si O Hf O Hf O O O O O O O O O Hf Hf Hf Hf O O O O O O O Hf Hf Hf O O O O O Hf Hf O O O O Hf O Hf O O O Hf O Hf Hf O Hf O O Hf O O O O Hf Hf Hf O Hf O O O O O Hf O Hf O O O C O C O O Al O O O C O O O O O O Al O C C O C O", "tags": "11010011101110000100101101000010011000100000001101111100010111110011101111111111112121212122211211222122222122221212212212121221212111212111122211111111111111111111111", "positions_angstrom": [[9.594, 6.944, 11.524], [5.648, 7.626, 9.652], [6.332, 1.3, 5.287], [0.09, 8.859, 15.319], [5.314, 8.679, 8.495], [4.929, 1.329, 6.141], [3.756, 4.289, 11.224], [7.574, 5.092, 10.051], [3.328, 0.563, 14.048], [9.841, 3.925, 7.014], [4.475, 6.648, 10.085], [9.361, 0.808, 12.208], [1.136, 3.655, 11.542], [1.359, 10.039, 5.534], [8.41, 9.022, 7.481], [3.289, 8.158, 5.714], [5.456, 6.79, 6.511], [8.846, 5.895, 10.55], [3.045, 9.826, 7.727], [9.927, 9.384, 7.052], [1.863, 0.145, 14.507], [8.284, 3.799, 7.476], [2.477, 1.724, 10.376], [10.196, 10.182, 13.039], [10.483, 0.13, 6.179], [1.113, 7.012, 12.609], [7.74, 1.018, 6.062], [6.879, 6.454, 7.205], [4.402, 2.863, 6.221], [0.426, 1.409, 7.049], [10.381, 1.421, 11.106], [3.821, 6.833, 6.493], [3.861, 0.31, 5.451], [5.112, 2.084, 11.284], [0.27, 10.242, 17.089], [8.003, 7.577, 6.876], [0.567, 2.962, 7.441], [3.082, 6.84, 7.972], [1.01, 2.401, 10.514], [7.867, 2.301, 7.048], [8.279, 9.181, 9.074], [9.19, 0.723, 5.308], [6.716, 6.516, 8.824], [3.444, 5.372, 5.867], [4.472, 10.071, 8.5], [1.948, 3.514, 6.866], [7.978, 3.899, 14.764], [4.278, 10.426, 10.041], [2.856, 9.693, 6.097], [10.091, 6.466, 13.009], [6.47, 4.701, 11.045], [3.4, 5.793, 9.162], [6.402, 8.468, 10.775], [8.148, 2.277, 14.693], [8.104, 3.951, 9.068], [0.556, 2.949, 9.059], [3.469, 4.04, 6.816], [1.619, 8.324, 13.361], [7.447, 10.14, 6.843], [8.763, 1.895, 13.204], [0.796, 9.545, 14.025], [3.407, 0.472, 12.455], [2.282, 4.782, 11.398], [0.604, 7.38, 11.069], [3.98, 4.497, 8.322], [5.157, 0.792, 7.675], [2.036, 5.508, 9.94], [8.131, 0.155, 11.313], [3.853, 1.147, 11.043], [7.414, 4.981, 6.78], [7.872, 9.216, 10.66], [8.705, 8.241, 11.599], [5.673, 3.744, 18.69], [7.166, 7.917, 18.46], [7.261, 1.141, 20.085], [0.43, 4.896, 18.749], [5.796, 8.291, 16.125], [4.3, 5.107, 19.25], [5.58, 7.621, 20.612], [6.56, 9.335, 13.723], [5.536, 6.099, 16.599], [-0.289, 7.493, 18.017], [2.099, 9.605, 24.258], [2.004, 7.979, 20.639], [2.097, 2.921, 22.732], [0.424, 1.277, 20.166], [5.596, 8.17, 22.738], [0.402, 6.64, 20.182], [3.847, 6.767, 22.252], [5.732, 2.656, 20.472], [9.099, 9.602, 24.263], [7.347, 9.289, 22.445], [2.096, 1.545, 24.205], [9.198, 7.947, 20.61], [3.788, 2.651, 18.66], [3.849, 0.256, 23.83], [3.681, 6.91, 20.138], [6.215, 4.632, 15.108], [2.098, 6.796, 24.208], [0.348, 9.289, 22.442], [0.35, 6.768, 22.251], [7.644, 2.519, 18.54], [0.347, 4.039, 22.44], [5.597, 2.922, 22.732], [7.348, 0.255, 23.831], [2.095, 4.354, 24.259], [7.346, 6.769, 22.252], [9.125, 2.747, 20.689], [3.846, 1.518, 22.248], [7.348, 5.505, 23.831], [0.35, 1.517, 22.247], [9.098, 2.921, 22.732], [9.201, 0.351, 19.818], [5.599, 4.35, 24.262], [2.401, 6.675, 18.296], [3.847, 5.505, 23.833], [7.349, 1.517, 22.248], [7.505, 6.89, 20.058], [0.348, 5.505, 23.83], [9.098, 6.792, 24.205], [5.779, 9.341, 18.073], [3.848, 4.039, 22.444], [2.128, 5.471, 20.592], [9.098, 8.171, 22.736], [2.108, 0.284, 19.847], [3.851, 9.292, 22.441], [9.098, 1.541, 24.201], [7.208, 5.044, 18.996], [2.099, 8.172, 22.735], [3.76, 1.27, 20.11], [0.348, 0.256, 23.828], [5.078, 0.31, 16.94], [2.347, 4.204, 19.114], [9.427, 6.105, 16.327], [5.597, 9.599, 24.266], [7.327, 0.108, 18.292], [9.098, 4.352, 24.26], [2.02, 2.782, 20.557], [9.02, 0.929, 17.632], [6.704, 1.58, 14.867], [9.106, 3.978, 19.173], [5.599, 1.539, 24.2], [7.348, 4.039, 22.442], [5.595, 6.79, 24.207], [1.753, 3.692, 15.716], [4.355, 9.602, 14.412], [10.038, 9.584, 16.294], [6.493, 6.688, 14.729], [3.946, 1.746, 14.84], [5.234, 3.722, 11.882], [8.791, 9.605, 16.374], [1.222, 3.392, 14.74], [5.282, 4.109, 13.552], [5.521, 9.421, 14.187], [2.787, 7.959, 16.48], [2.197, 5.845, 12.624], [-0.07, 2.279, 18.467], [3.96, 8.2, 18.42], [5.586, 3.351, 16.636], [5.395, 10.572, 19.884], [5.334, 1.687, 15.959], [9.14, 1.839, 15.876], [5.945, 7.063, 15.851], [9.826, 6.79, 17.163], [2.311, 4.028, 16.687], [3.009, 7.628, 17.615], [9.179, 5.516, 20.422]]}, "run_times": ["melt and quench of 2 cells with the learned potential PET-MAD, 64 runs (167 atoms): 2,160 to 5,905 s each on 4 vCPUs (AMD EPYC, Intel Xeon).", "r²SCAN relaxation, 125 runs (167 atoms): 148 to 845 s each on 16 vCPUs (AMD EPYC, Intel Xeon).", "HSE06 single point, 4 runs (167 atoms): 375 to 515 s each on 16 vCPUs (AMD EPYC)."]}